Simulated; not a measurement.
{"formula": "NaMgF3", "space_group": "Pnma", "property": "the elastic constants, and the bulk, shear and Young's moduli", "method": {"name": "small strains, starting from the crystal as relaxed in BEEF-vdW", "program": "VASP 6.6.1", "run_in": "BEEF-vdW", "as_run": ["VASP strained the relaxed crystal, in BEEF-vdW."], "in_general": "The cell is strained slightly along each independent direction, its atoms are relaxed, and the elastic constants are read from the stresses, in the ground state's own method and magnetic order. The moduli are Hill's means for a dense polycrystal at 0 K. They say how a perfect crystal gives at first, and nothing of when it yields or breaks. Our DFT code, VASP or ABINIT gives the forces and stresses, and our own scripts fit the constants to them. Outside our DFT code they also relax the atoms, and they correct VASP's stress for its cutoff."}, "notes": ["VASP strained the relaxed crystal, in BEEF-vdW."], "caution": "Some of these results are doubtful; see the notes after them.", "values": {"bulk_modulus_in_GPa": null, "shear_modulus_in_GPa": null, "Young's_modulus_in_GPa": null}, "structure": {"cell": {"a": 5.618, "b": 7.819, "c": 5.462}, "sites": [["Na", "4c", 0.0492, 0.25, 0.4875], ["Mg", "4a", 0, 0, 0], ["F", "4c", 0.4683, 0.25, 0.5951], ["F", "8d", 0.205, 0.5497, 0.7023]], "relaxed_in": "BEEF-vdW", "starting_structure": "a measured one from the Crystallography Open Database"}, "notes_on_the_results": {"notes": ["Stiffness: no reliable result. Two cells with opposite strains lie on average 0.06 meV per atom lower than they would if their stress were linear in the strain, so the stresses give no reliable elastic constants. That happens where the atoms are about to shift off their places, and any strain of that kind tips them.", "A linear fit to the stresses all the same gives, in GPa, C₁₁ = 129, C₁₂ = 38.0, C₁₃ = 43.7, C₂₂ = 121, C₂₃ = 31.8, C₃₃ = 114, C₄₄ = 36.3, C₅₅ = 43.0, C₆₆ = 41.3 (atoms relaxed under strains of about 1%, x along a and y in the plane of a and b). Hill's mean of those gives a bulk modulus of 65.6 GPa and a shear modulus of 40.7 GPa. These numbers may be far off, and don't count as results."]}, "run_times": {"this_calculation": ["The learned potential PET-OMat, finite-difference Hessian to precondition DFT's relaxation, 7 runs (20 atoms): 10 to 11 s each on 4 vCPUs (AMD EPYC), summing to 74 s.", "VASP, BEEF-vdW relaxation in a fixed cell for the elastic constants, 7 runs (20 atoms, 90 k-points): from 4.2 min (2 steps) to 9.9 min (4 steps) on 32 vCPUs, summing to 47 min.", "Together these used 25 vCPU-hours."]}}